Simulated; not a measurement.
{"formula": "LaRh2Ir", "space_group": "R-3m", "property": "band gap", "method": {"name": "HSE06, without phonons or spin–orbit coupling", "program": "dft", "known_error": "In our tests HSE06 closed several narrow gaps, of up to 0.3 eV, and an optical one of 0.75 eV. A zero can also be false where the real crystal has a lower symmetry."}, "values": {"band_gap_eV": 0.0, "band_gap_with_spin_orbit_eV": null}, "structure": {"cell": {"a": 5.352, "c": 26.501}, "sites": [["La", "3a", 0, 0, 0], ["La", "6c", 0, 0, 0.1384], ["Rh", "18h", 0.164, 0.836, 0.4136], ["Ir", "3b", 0, 0, 0.5], ["Ir", "6c", 0, 0, 0.3315]], "relaxed_in": "r²SCAN", "starting_structure": "a calculated one from the Alexandria database"}, "ground_state": {"method": "r²SCAN", "program": "dft", "energy_above_hull_meV_per_atom": 50, "band_gap_eV": 0.0, "band_gap_with_spin_orbit_eV": 0.0, "magnetic_order": "none"}, "notes_on_the_results": {"notes": ["HSE06 with spin–orbit coupling wasn't run, since so plain a metal would have no gap with it either."]}, "run_times": {"this_property": ["HSE06 single point with band energies (12 atoms, 64 k-points, bands at 10 k-points): 28 s on 16 vCPUs (AMD EPYC)."]}}